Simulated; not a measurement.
{"formula": "Nb2AlC", "space_group": "P6_3/mmc", "property": "sound speeds, the Debye temperature, and rough estimates of the thermal conductivity", "method": {"name": "Christoffel's equation for sound, starting from the crystal as relaxed in vdW-DF3-opt2", "program": "VASP 6.6.1", "run_in": "vdW-DF3-opt2", "by_quantity": ["Debye temperature, longitudinal speed of sound, transverse speed of sound: vdW-DF3-opt2, from the elastic constants"], "in_general": "The elastic constants, from strained cells in the ground state's own method, give the speeds and the Debye temperature. Cahill's model gives the conductivity of a glass, and Slack's formula a rough one for the crystal, with no scattering calculated and the anharmonicity guessed from Poisson's ratio. In our test on 51 measured crystals, with r²SCAN's elastic constants, Slack's was typically off by a factor of 2.6, either way. The ground state's own program gives the stresses. Our own scripts fit the elastic constants to them, and apply the published formulas."}, "values": {"longitudinal_sound_speed_of_a_polycrystal_in_km/s": 7.24, "shear_sound_speed_of_a_polycrystal_in_km/s": 4.27, "Debye_mean_of_the_sound_speeds_in_km/s": 4.72, "highest_sound_speed_in_any_direction_in_km/s": 7.48, "lowest_sound_speed_in_any_direction_in_km/s": 3.8, "acoustic_impedance_of_a_polycrystal_in_MRayl": 46.6, "Debye_temperature_from_the_elastic_constants_in_K": 576, "least_lattice_thermal_conductivity_at_300_K_by_Cahill's_model_in_W/(m_K)": 1.2, "lattice_thermal_conductivity_at_300_K_by_Slack's_formula_in_W/(m_K)": null}, "structure": {"cell": {"a": 3.105, "c": 13.875}, "sites": [["Nb", "4f", "1/3", "2/3", 0.5895], ["Al", "2c", "1/3", "2/3", 0.25], ["C", "2a", 0, 0, 0]], "relaxed_in": "vdW-DF3-opt2", "starting_structure": "a calculated one from the Materials Project"}, "notes_on_the_results": {"notes": ["Sound, from the elastic constants by VASP's vdW-DF3-opt2: in a polycrystal 7.24 km/s lengthwise and 4.27 in shear, from a bulk modulus of 181 GPa, a shear modulus of 118 GPa and a density of 6.44 g/cm³. Its acoustic impedance is 46.6 MRayl.", "The three waves' speeds in km/s are 7.05, 4.72 and 4.17 along a; 6.82, 4.72 and 4.72 along c. Over all directions they range from 3.80 to 7.48.", "Debye temperature: 576 K, from a mean speed of 4.72 km/s, which is over the single crystal's directions and weights the slowest waves most.", "Cahill's model gives 1.20 W/(m K) at 300 K for the conductivity that its lattice would have as a glass, which is roughly the least that it could have.", "In vdW-DF3-opt2 it is a metal, whose electrons carry and scatter heat, so Slack's estimate is left out."]}, "run_times": {"this_calculation": ["The learned potential PET-OMat, finite-difference Hessian to precondition DFT's relaxation, 4 runs (8 atoms): 8 to 9 s each on 4 vCPUs (AMD EPYC), summing to 35 s.", "VASP, vdW-DF3-opt2 relaxation in a fixed cell for the elastic constants, 4 runs (8 atoms, 2,420 k-points, 3 steps): 6.7 to 27 min each on 16 vCPUs, summing to 65 min.", "Together these used 17 vCPU-hours."]}}